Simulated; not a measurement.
{"formula": "KCN", "space_group": "Pmmn", "property": "band gap", "method": {"name": "HSE06, without phonons or spin–orbit coupling, but for the values that name the coupling", "program": "dft"}, "notes": ["HSE06's band edges were sought on its k-mesh, at points where the ground state's bands lie at or near their edges, and where its own levels pointed to a narrower gap. So a place that symmetry doesn't fix is usually taken from those bands, and is only rough.", "Coordinates of k are in the reciprocal axes of the conventional cell."], "structure": {"origin_choice": 2, "cell": {"a": 4.199, "b": 6.085, "c": 5.3}, "sites": [["K", "2a", 0.25, 0.25, 0.225], ["C", "2b", 0.25, 0.75, 0.3593], ["N", "2b", 0.25, 0.75, 0.1387]], "relaxed_in": "r²SCAN", "starting_structure": "a calculated one from the Materials Cloud three-dimensional crystals database, as copied in the data set Massive Atomic Diversity"}, "values": {"band_gap_eV": 6.89, "gap_type": "indirect", "valence_top_at": "zone-boundary point k = (0, 0, 0.5)", "conduction_bottom_at": "Γ", "least_direct_gap_eV": 7.14, "least_direct_gap_at": "near k = (0, 0, 0.27)", "band_gap_with_spin_orbit_eV": 6.89}, "ground_state": {"method": "r²SCAN", "program": "dft", "energy_above_hull_meV_per_atom": 121, "band_gap_eV": 5.68, "magnetic_order": "none"}, "notes_on_the_results": {"notes": ["Spin–orbit coupling doesn't change the gap in r²SCAN on this structure, and so is taken not to change HSE06's."], "on_the_method": {"known_error": "In our tests on 19 crystals other than halides to which it gave over 6 eV, HSE06 missed the measured gap, mostly an edge of absorption, by 0.65 eV on average, and was usually too narrow."}}, "run_times": {"this_property": ["HSE06 single point with band energies (6 atoms, 54 k-points, bands at 7 k-points): 11 s on 16 vCPUs (AMD EPYC).", "r²SCAN+SOC single point with band energies (6 atoms, 72 k-points, with a search for the band edges over many further k-points): 6 s on 16 vCPUs (AMD EPYC).", "Together these used 4.5 vCPU-minutes.", "Of these, the runs added for a study of the band edges with spin–orbit coupling (methods run: r²SCAN+SOC) used 96 vCPU-seconds.", "A calculation may also rest on runs that weren't added for it."]}}